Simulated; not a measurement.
{"property": "core-level binding energies and their shifts (XPS)", "surface": "bare C54-TiSi₂(001)", "species": "Ti(NEtMe)4 (tetrakis(ethylmethylamido)titanium), after a reaction on the surface. It is split into C9H24N3Ti (bonded to the surface's Si and Ti) and C3H8N (bonded to the surface's Ti). Within the adsorbate 1 Ti–N bond opened. Within the slab 2 Si–Si and 3 Si–Ti bonds opened and 1 Si–Ti and 2 Si–Si bonds formed.", "structure_from": "r²SCAN+rVV10 in our DFT code relaxed it, after a search with a learned potential. That search was for the whole adsorbate and met this product on the way, so other products may lie lower, and the barrier to it wasn't calculated. In that functional it lies at -2.70 eV from the clean slab and the free adsorbate.", "series": ["Core levels of the products of the adsorption of compounds of Ti on bare C54-TiSi₂(001), changing the ligands", "Core levels of the products of the adsorption of the compounds M(NEtMe)4 on bare C54-TiSi₂(001), changing the central atom M"], "slab": "The slab was cut from the bulk crystal, with 4 atomic layers. The lowest 2 are held at the bulk's places. Here its cell has 33 Ti, 64 Si, 12 C, 4 N and 32 H in all, on 1.57 nm², which makes 0.64 of the added species per nm². This four-layer slab takes a slight (2×1) distortion, which is calculated and not a measured one. The clean face is metastable, as a rearranged form of a slab of 96 atoms lies about 1.1 eV lower in r²SCAN+rVV10.", "definition": "A binding energy is the energy that takes one electron out of that atom's core shell, with the other electrons relaxed and the nuclei held, as in the main line of an X-ray photoelectron spectrum (XPS). It counts from the Fermi level. For a shift from a gas, the clean face's work function is added. A shift is this line less the other, so that a positive one is a higher binding energy. Its initial-state part is the change in the depth of the shell's Kohn–Sham level without a hole, and its final-state part is the rest, which is negative where the hole is better screened. Satellites, multiplets and vibrations are left out.", "method": "Plane-wave PAW DFT in VASP 6.6.1, in r²SCAN, RPBE and PBEsol, all on that one structure, with a cutoff of 450 eV, real-space projectors, Gaussian smearing of 0.15 eV, a Γ-centred 3×3 mesh, and the Coulomb kernel cut off across the vacuum. The PAW files are Ti_sv, Si_GW, C, N_GW and H. Each energy is the difference of two self-consistent total energies, with and without the hole (ΔSCF). The hole is spherical and has no spin, and the rest of the core is frozen. The runs have no spin. The electron goes to the Fermi level. Our own classical correction, for a charge and its mirror image with the calculated dipole, takes out the repulsion of the hole's periodic images. Charges are Bader's, from critic2, and count the hole's own. They're only a rough guide to a shift, since a hole makes its atom's basin swell, and the border between two atoms of one element moves easily. So a species' gain of Bader electrons overstates what the hole draws from the slab, most of all where its atom is bonded to the surface. A bond here is a distance within about 0.4 Å of the sum of two covalent radii.", "scale": "The calculation gives only differences, so each functional is made to match one measured line of each element, which no shift depends on: Ti 2p3/2 at 453.8 eV from the Fermi level in titanium (as given by the X-Ray Data Booklet); N 1s at 405.52 eV in NH3 gas (as given by Jana and Herbert, 2023); C 1s at 290.84 eV in CH4 gas (as given by Wang and Chong, 2025); Si 2p3/2 at 107.1 eV in SiH4 gas (our estimate from the 107.3 eV that Ozaki et al., 2016 give for Si 2p, which we take for the doublet's centre).", "known_errors": "Our lab check was on faces of metals, clean and with atoms or small molecules. r²SCAN missed 19 measured shifts of the substrate's own top atoms by 0.07 eV on average, or 20% of their mean size (RPBE by 0.06 eV and PBEsol by 0.06 eV), and by 0.1 at most, and had the right sign in 15 of the 15 of 0.2 eV or more. It missed 34 binding energies by 0.20 eV on average, or 0.05% (RPBE by 0.26 eV and PBEsol by 0.27 eV), and by 0.7 at most. In a change of those from one species or surface to another it missed by 0.29 eV, or 23% of the changes' mean size. That met our own marks. It had no case like this one, with such a species on this sort of substrate, so these values' errors may be larger. A transition metal's own line in a compound is less sure: r²SCAN missed 6 measured shifts of Ti, Cr, Fe and Co between gases by 0.45 eV on average, or 18% (HSE06 by 0.30 eV). The scale of Ti is set in a metallic crystal, and carries over to other materials less well. On such scales r²SCAN's binding energies of gases were off from measurements by -0.1 to +0.1 eV for Sn, -1.2 to -0.3 eV for Ti, -1.1 to -0.3 eV for Cr, +0.3 to +0.4 eV for Fe and +0.2 to +0.9 eV for Co (at most 0.3%), and no other element was tested. A distance between such a line and another element's has that error too, and shifts between like compounds should be surer. On the molecules by which we chose the PAW files, r²SCAN's shifts differed on average from those of all-electron PySCF, whose whole core relaxes, by 0.09 eV for Ti (3%; 3 molecules; 0.10 eV in the final-state part alone), 0.04 eV for N (1%; 8 molecules; 0.02 eV in the final-state part alone), 0.05 eV for C (1%; 10 molecules; 0.03 eV in the final-state part alone) and 0.18 eV for Si (7%; 6 molecules; 0.11 eV in the final-state part alone). In tests on Al, Cu or Ru, a line moved by 0.02 eV on average and 0.07 at most with the holes twice as far apart, at the same coverage (6 holes, in PBEsol); by 0.01 eV on average and 0.02 at most with a finer k-mesh (6 holes, in PBEsol); by 0.04 eV on average and 0.14 at most with a cutoff of 600 eV and exact projectors (6 holes, in r²SCAN). At the top of a tall species the holes' distance moved one by 0.11 eV. No thicker slab of a metal was tested. No shift of a surface species from a free molecule was checked against measurements, and such a one also has the error of the face's vacuum level. The lines are for this coverage, and include the field of the species in the other cells. In three PBEsol tests outside metals, a quarter of the coverage moved a line by 0.14 to 0.37 eV, or 14 to 27% of the species' change to the vacuum level. A line also depends on its structure: bonds 0.02 Å shorter moved one molecule's Hf 4f by 0.22 eV.", "not_calculated": "The lines of 2 further sorts of atom in or beside the species.", "substrate": {"about": "Its own lines are of a hole in a supercell of 108 atoms of the bulk crystal, at the slab's calculated lattice. The scales' crystals have lattices of their own, so even a pure metal's line can differ a little from the one that sets its scale.", "binding_energy_eV": {"Ti 2p3/2": {"r²SCAN": 453.35, "RPBE": 453.39, "PBEsol": 453.36}, "Si 2p3/2": {"r²SCAN": 98.97, "RPBE": 99.08, "PBEsol": 99.16}}, "clean_face's_work_function_eV": {"r²SCAN": 3.76, "RPBE": 3.66, "PBEsol": 3.84}, "work_function_with_the_species_in_r²SCAN_eV": 3.21}, "lines": [{"line": "Ti 2p3/2", "atom": "Ti1", "which_is": "Ti in C9H24N3Ti, bonded to 3 N, and to 2 Si and Ti of the surface", "atoms_like_it_with_itself": 1, "bond_lengths_ang": {"N": [1.97, 2.1], "surface Si": [2.66, 2.67], "surface Ti": [3.4]}, "height_over_the_clean_face's_outermost_heavy_atom_ang": 2.2, "doubt": "So cases with and without spin compare poorly.", "binding_energy_eV": {"RPBE": 454.72, "PBEsol": 454.68}, "shifts": [{"from": "the substrate's own line", "eV": {"RPBE": 1.33, "PBEsol": 1.32}, "initial-state_part_in_r²SCAN_eV": 1.5, "final-state_part_in_r²SCAN_eV": -0.1}, {"from": "free Ti(NEtMe)4's Ti bonded to 4 N", "eV": {"RPBE": -1.9, "PBEsol": -1.68}, "initial-state_part_in_r²SCAN_eV": 0.83, "final-state_part_in_r²SCAN_eV": -2.78}], "in_r²SCAN": {"bader_charge_without_and_with_the_hole_e": [1.76, 1.38], "species'_gain_of_bader_electrons_with_the_hole": 1.14, "correction_for_the_hole's_images_already_included_eV": 0.0}}, {"line": "N 1s", "atom": "N2", "which_is": "N in C3H8N, bonded to 2 C, and to Ti of the surface", "atoms_like_it_with_itself": 1, "bond_lengths_ang": {"C": [1.45, 1.46], "surface Ti": [1.98]}, "height_over_the_clean_face's_outermost_heavy_atom_ang": 2.1, "binding_energy_eV": {"r²SCAN": 397.52, "RPBE": 397.54, "PBEsol": 397.75}, "shifts": [{"from": "free Ti(NEtMe)4's N bonded to 2 C and Ti", "eV": {"r²SCAN": -1.35, "RPBE": -1.36, "PBEsol": -1.22}, "initial-state_part_in_r²SCAN_eV": 0.93, "final-state_part_in_r²SCAN_eV": -2.28}], "in_r²SCAN": {"bader_charge_without_and_with_the_hole_e": [-1.24, -1.19], "species'_gain_of_bader_electrons_with_the_hole": 0.63, "correction_for_the_hole's_images_already_included_eV": -0.01}}, {"line": "C 1s", "atom": "C3", "which_is": "C in C9H24N3Ti, bonded to 3 H and N", "atoms_like_it_with_itself": 2, "bond_lengths_ang": {"H": [1.09, 1.09, 1.1], "N": [1.47]}, "height_over_the_clean_face's_outermost_heavy_atom_ang": 2.6, "binding_energy_eV": {"r²SCAN": 285.45, "RPBE": 285.4, "PBEsol": 285.38}, "shifts": [{"from": "free Ti(NEtMe)4's C bonded to 3 H and N (the mean of 4 such atoms, at 290.72 eV in r²SCAN, which lie from 290.63 to 290.85)", "eV": {"r²SCAN": -1.51, "RPBE": -1.57, "PBEsol": -1.47}, "initial-state_part_in_r²SCAN_eV": 0.47, "final-state_part_in_r²SCAN_eV": -1.98}], "in_r²SCAN": {"bader_charge_without_and_with_the_hole_e": [0.31, -0.81], "species'_gain_of_bader_electrons_with_the_hole": 0.51, "range_of_the_like_atoms'_initial-state_shifts_from_this_one_eV": [0.0, 0.14], "correction_for_the_hole's_images_already_included_eV": -0.02}}, {"line": "C 1s", "atom": "C4", "which_is": "C in C9H24N3Ti, bonded to 3 H and N", "atoms_like_it_with_itself": 1, "bond_lengths_ang": {"H": [1.1, 1.1, 1.12], "N": [1.44]}, "height_over_the_clean_face's_outermost_heavy_atom_ang": 2.7, "binding_energy_eV": {"r²SCAN": 285.79, "RPBE": 285.72, "PBEsol": 285.71}, "shifts": [{"from": "free Ti(NEtMe)4's C bonded to 3 H and N (the mean of 4 such atoms, at 290.72 eV in r²SCAN, which lie from 290.63 to 290.85)", "eV": {"r²SCAN": -1.17, "RPBE": -1.26, "PBEsol": -1.14}, "initial-state_part_in_r²SCAN_eV": 1.03, "final-state_part_in_r²SCAN_eV": -2.2}], "in_r²SCAN": {"bader_charge_without_and_with_the_hole_e": [0.34, -0.78], "species'_gain_of_bader_electrons_with_the_hole": 0.56, "correction_for_the_hole's_images_already_included_eV": -0.02}}, {"line": "N 1s", "atom": "N5", "which_is": "N in C9H24N3Ti, bonded to 2 C and Ti, and to Ti of the surface", "atoms_like_it_with_itself": 1, "bond_lengths_ang": {"C": [1.47, 1.48], "Ti": [2.1], "surface Ti": [2.14]}, "height_over_the_clean_face's_outermost_heavy_atom_ang": 2.2, "binding_energy_eV": {"r²SCAN": 398.28, "RPBE": 398.29, "PBEsol": 398.45}, "shifts": [{"from": "free Ti(NEtMe)4's N bonded to 2 C and Ti", "eV": {"r²SCAN": -0.59, "RPBE": -0.61, "PBEsol": -0.51}, "initial-state_part_in_r²SCAN_eV": 1.25, "final-state_part_in_r²SCAN_eV": -1.84}], "in_r²SCAN": {"bader_charge_without_and_with_the_hole_e": [-1.27, -1.21], "species'_gain_of_bader_electrons_with_the_hole": 0.61, "correction_for_the_hole's_images_already_included_eV": -0.01}}, {"line": "N 1s", "atom": "N6", "which_is": "N in C9H24N3Ti, bonded to 2 C and Ti", "atoms_like_it_with_itself": 2, "bond_lengths_ang": {"C": [1.45, 1.46]}, "height_over_the_clean_face's_outermost_heavy_atom_ang": 3.4, "binding_energy_eV": {"r²SCAN": 397.83, "RPBE": 397.83, "PBEsol": 398.02}, "shifts": [{"from": "free Ti(NEtMe)4's N bonded to 2 C and Ti", "eV": {"r²SCAN": -1.04, "RPBE": -1.07, "PBEsol": -0.94}, "initial-state_part_in_r²SCAN_eV": 0.75, "final-state_part_in_r²SCAN_eV": -1.79}], "in_r²SCAN": {"bader_charge_without_and_with_the_hole_e": [-1.22, -1.17], "species'_gain_of_bader_electrons_with_the_hole": 0.68, "range_of_the_like_atoms'_initial-state_shifts_from_this_one_eV": [0.0, 0.12], "correction_for_the_hole's_images_already_included_eV": -0.04}}, {"line": "C 1s", "atom": "C7", "which_is": "C in C3H8N, bonded to 2 H, N and C", "atoms_like_it_with_itself": 1, "bond_lengths_ang": {"H": [1.09, 1.1], "N": [1.46], "C": [1.53]}, "height_over_the_clean_face's_outermost_heavy_atom_ang": 3.0, "binding_energy_eV": {"r²SCAN": 285.5, "RPBE": 285.47, "PBEsol": 285.51}, "shifts": [{"from": "free Ti(NEtMe)4's C bonded to 2 H, N and C", "eV": {"r²SCAN": -1.5, "RPBE": -1.54, "PBEsol": -1.42}, "initial-state_part_in_r²SCAN_eV": 0.41, "final-state_part_in_r²SCAN_eV": -1.91}], "in_r²SCAN": {"bader_charge_without_and_with_the_hole_e": [0.37, -0.74], "species'_gain_of_bader_electrons_with_the_hole": 0.55, "correction_for_the_hole's_images_already_included_eV": -0.02}}, {"line": "C 1s", "atom": "C8", "which_is": "C in C3H8N, bonded to 3 H and C", "atoms_like_it_with_itself": 1, "bond_lengths_ang": {"H": [1.09, 1.09, 1.09], "C": [1.53]}, "height_over_the_clean_face's_outermost_heavy_atom_ang": 3.4, "binding_energy_eV": {"r²SCAN": 284.9, "RPBE": 284.91, "PBEsol": 284.88}, "shifts": [{"from": "free Ti(NEtMe)4's C bonded to 3 H and C", "eV": {"r²SCAN": -1.34, "RPBE": -1.38, "PBEsol": -1.28}, "initial-state_part_in_r²SCAN_eV": 0.47, "final-state_part_in_r²SCAN_eV": -1.81}], "in_r²SCAN": {"bader_charge_without_and_with_the_hole_e": [0.01, -1.11], "species'_gain_of_bader_electrons_with_the_hole": 0.5, "correction_for_the_hole's_images_already_included_eV": -0.04}}, {"line": "C 1s", "atom": "C9", "which_is": "C in C3H8N, bonded to 3 H and N", "atoms_like_it_with_itself": 1, "bond_lengths_ang": {"H": [1.09, 1.1, 1.1], "N": [1.45]}, "height_over_the_clean_face's_outermost_heavy_atom_ang": 2.6, "binding_energy_eV": {"r²SCAN": 285.25, "RPBE": 285.23, "PBEsol": 285.23}, "shifts": [{"from": "free Ti(NEtMe)4's C bonded to 3 H and N (the mean of 4 such atoms, at 290.72 eV in r²SCAN, which lie from 290.63 to 290.85)", "eV": {"r²SCAN": -1.71, "RPBE": -1.75, "PBEsol": -1.62}, "initial-state_part_in_r²SCAN_eV": 0.31, "final-state_part_in_r²SCAN_eV": -2.02}], "in_r²SCAN": {"bader_charge_without_and_with_the_hole_e": [0.34, -0.78], "species'_gain_of_bader_electrons_with_the_hole": 0.52, "correction_for_the_hole's_images_already_included_eV": -0.01}}, {"line": "Ti 2p3/2", "atom": "Ti10", "which_is": "surface Ti bonded to 7 Si, and to N and Ti of the species", "atoms_like_it_with_itself": 1, "bond_lengths_ang": {"Si": "2.68 to 2.82", "species N": [1.98], "species Ti": [3.4]}, "height_over_the_clean_face's_outermost_heavy_atom_ang": 0.2, "binding_energy_eV": {"r²SCAN": 454.21, "RPBE": 454.18, "PBEsol": 454.14}, "shifts": [{"from": "the substrate's own line", "eV": {"r²SCAN": 0.86, "RPBE": 0.79, "PBEsol": 0.78}, "initial-state_part_in_r²SCAN_eV": 1.07, "final-state_part_in_r²SCAN_eV": -0.21}], "in_r²SCAN": {"bader_charge_without_and_with_the_hole_e": [1.44, 1.03], "correction_for_the_hole's_images_already_included_eV": 0.0}}, {"line": "Si 2p3/2", "atom": "Si11", "which_is": "surface Si bonded to Si and 4 Ti, and to Ti of the species", "atoms_like_it_with_itself": 1, "bond_lengths_ang": {"Si": [2.46], "Ti": [2.61, 2.76, 2.77, 2.82], "species Ti": [2.67]}, "height_over_the_clean_face's_outermost_heavy_atom_ang": 0.0, "binding_energy_eV": {"r²SCAN": 98.64, "RPBE": 98.79, "PBEsol": 98.93}, "shifts": [{"from": "the substrate's own line", "eV": {"r²SCAN": -0.33, "RPBE": -0.29, "PBEsol": -0.23}, "initial-state_part_in_r²SCAN_eV": -0.19, "final-state_part_in_r²SCAN_eV": -0.14}], "in_r²SCAN": {"bader_charge_without_and_with_the_hole_e": [-0.81, -1.25], "correction_for_the_hole's_images_already_included_eV": 0.0}}, {"line": "Ti 2p3/2", "atom": "Ti12", "which_is": "surface Ti bonded to 7 Si, and to N of the species", "atoms_like_it_with_itself": 1, "bond_lengths_ang": {"Si": "2.60 to 2.95", "species N": [2.14]}, "height_over_the_clean_face's_outermost_heavy_atom_ang": 0.1, "binding_energy_eV": {"r²SCAN": 453.94, "RPBE": 453.93, "PBEsol": 453.9}, "shifts": [{"from": "the substrate's own line", "eV": {"r²SCAN": 0.59, "RPBE": 0.54, "PBEsol": 0.54}, "initial-state_part_in_r²SCAN_eV": 0.88, "final-state_part_in_r²SCAN_eV": -0.29}], "in_r²SCAN": {"bader_charge_without_and_with_the_hole_e": [1.35, 0.94], "correction_for_the_hole's_images_already_included_eV": 0.0}}, {"line": "Si 2p3/2", "atom": "Si13", "which_is": "surface Si bonded to 2 Si and 4 Ti, and to Ti of the species", "atoms_like_it_with_itself": 1, "bond_lengths_ang": {"Si": [2.43, 2.54], "Ti": [2.57, 2.69, 2.7, 2.8], "species Ti": [2.66]}, "height_over_the_clean_face's_outermost_heavy_atom_ang": -0.1, "binding_energy_eV": {"r²SCAN": 98.93, "RPBE": 99.04, "PBEsol": 99.15}, "shifts": [{"from": "the substrate's own line", "eV": {"r²SCAN": -0.04, "RPBE": -0.03, "PBEsol": -0.01}, "initial-state_part_in_r²SCAN_eV": 0.04, "final-state_part_in_r²SCAN_eV": -0.08}], "in_r²SCAN": {"bader_charge_without_and_with_the_hole_e": [-0.75, -1.28], "correction_for_the_hole's_images_already_included_eV": 0.0}}], "agreement_of_the_functionals": {"shifts_whose_sign_they_agree_on": 13, "shifts_whose_sign_they_disagree_on": 0, "other_shifts_within_0.1_eV_of_zero_in_one_or_more": 1, "their_mean_span": "0.11 eV, or 10% of the shifts' mean size"}, "clean_face's_top_atoms'_binding_energies_in_r²SCAN_eV": ["Si bonded to 2 Si and 4 Ti, 0.1 Å deep: 99.04", "Ti bonded to 8 Si, 0.1 Å deep: 453.74", "Ti bonded to 10 Si, 2.2 Å deep: 453.35", "Ti bonded to 10 Si, 2.1 Å deep: 453.68", "Si bonded to 2 Si and 5 Ti, 2.2 Å deep: 99.11"], "structure": {"about": "In Å, with z along the outward normal. The atoms with lines are numbered, and the rest of the species and the slab's nearest atoms follow.", "cell_ang": [[12.547, 0.0, 0.0], [-1.763, 12.492, 0.0], [0.0, 0.0, 24.0]], "atoms": ["Ti1 0.00 0.00 0.00", "N2 -2.49 2.37 -0.16", "C3 2.88 -0.70 0.34", "C4 -2.01 -2.34 0.44", "N5 1.61 -1.35 -0.02", "N6 0.76 1.37 1.16", "C7 -1.73 3.23 0.75", "C8 -2.39 4.54 1.16", "C9 -3.83 2.15 0.36", "Ti10 -1.98 1.90 -2.02", "Si11 0.77 1.29 -2.21", "Ti12 1.46 -1.39 -2.15", "Si13 -1.13 -0.63 -2.32", "C -2.46 -1.01 3.11", "C -2.33 -0.38 1.73", "N -1.43 -1.08 0.81", "H -2.91 -2.00 3.07", "H -1.48 -1.11 3.60", "H -3.09 -0.38 3.75", "H -1.98 0.65 1.83", "H -3.33 -0.32 1.27", "H -1.37 -2.88 -0.27", "H -2.18 -3.02 1.28", "H -3.03 -2.19 -0.02", "C 1.75 1.10 3.48", "C 0.51 1.15 2.59", "C 1.56 2.56 0.96", "H 1.43 0.94 4.52", "H 2.31 2.03 3.45", "H 2.42 0.28 3.21", "H -0.03 0.21 2.70", "H -0.15 1.94 2.97", "H 1.40 2.93 -0.07", "H 2.63 2.38 1.09", "H 1.27 3.37 1.64", "C 1.45 -2.46 2.27", "C 1.48 -2.60 0.75", "H 2.38 -2.04 2.66", "H 0.62 -1.83 2.58", "H 1.32 -3.44 2.71", "H 0.57 -3.11 0.42", "H 2.31 -3.26 0.47", "H 2.86 -0.28 1.35", "H 3.10 0.13 -0.34", "H 3.71 -1.42 0.28", "H -1.71 5.09 1.82", "H -2.61 5.18 0.31", "H -3.32 4.39 1.71", "H -1.52 2.67 1.66", "H -0.77 3.45 0.29", "H -4.30 1.29 -0.11", "H -3.81 2.00 1.45", "H -4.48 3.02 0.16", "Ti -2.89 -2.80 -2.26", "Si -1.60 0.59 -4.38", "Si 1.12 0.03 -4.30", "Ti 2.40 3.51 -2.28", "Si -3.64 -0.30 -2.37", "Si -0.14 -3.52 -2.40", "Ti -0.67 -2.06 -4.42", "Si 2.03 -2.60 -4.39", "Ti 0.23 2.65 -4.38", "Si -2.53 3.15 -4.32", "Si -0.39 4.08 -2.38", "Si -3.01 4.46 -2.30", "Si 2.45 -3.98 -2.30", "Si 4.36 -1.93 -2.39", "Si -8.33 1.73 -2.55", "Si -5.84 2.59 -2.44", "Si 2.83 2.18 -4.45", "Si -3.38 -1.53 -4.43", "Si -2.03 -5.36 -2.29", "Ti -1.13 6.52 -2.31", "Ti -6.36 0.13 -2.40", "Ti 3.82 -0.47 -4.34", "Ti -5.60 5.11 -2.24", "Ti -4.31 1.11 -4.36"]}, "run_times": ["the ground state of a slab in VASP, in PBEsol and then RPBE and then r²SCAN (145 atoms): 4,309 s on 16 vCPUs (Intel Xeon).", "a core hole of a slab in VASP, in PBEsol and then RPBE and then r²SCAN, 13 runs (145 atoms): 2,714 to 5,550 s each on 16 vCPUs (AMD EPYC, Intel Xeon)."]}